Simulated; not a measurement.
{"formula": "TlCeP2S6", "space_group": "P2_1/c", "property": "relaxed structure and formation energy", "method": {"name": "r²SCAN", "program": "our DFT code", "known_error": "On compounds other than oxides and halides in our tests, it missed measured formation enthalpies by 0.06 eV per atom and volumes by 1.6% on average."}, "notes": ["A learned potential took the relaxation's first steps, and DFT finished it. No distortion of lower symmetry was looked for, except any that an order of spins or orbitals brings, so the crystal may be unstable against one.", "The values with spin–orbit coupling rest on a further run, with no atom moved and the spins started along c. All the others leave it out. In our tests on six compounds, our DFT code and VASP differed by 0.01 eV per atom on average in the coupling's effect on the formation energy.", "The hull is built from a list of measured and predicted phases of these elements, in the same method. Most of those were relaxed by a learned potential and then loosely by DFT, which in a few left the potential's cell as it was.", "Without spin–orbit coupling, which lowers free atoms of Tl, Pb, Bi and Po, the cohesive energy is too high.", "A label such as P1 counts that element's sites, in the structure's order.", "Our list of phases has no other structure of this formula, so none was compared.", "r²SCAN leaves the 4f electron of trivalent Ce at the Fermi level, which can make an insulator a metal. A partly filled 4f shell has several states in r²SCAN, and a calculation can end in one that is up to 0.1 eV per atom above the lowest.", "r²SCAN can choose the wrong magnetic order, or give one to a crystal that really has none.", "The moment on Ce is the spin alone, without the orbital moment, which opposes the spin and is usually larger."], "caution": "Some of these results are doubtful; see the notes after them.", "values": {"formation_energy_eV_per_atom": -0.969, "energy_above_hull_meV_per_atom": 0, "cohesive_energy_eV_per_atom": 4.02, "band_gap_eV": 0.98, "gap_is_direct": true, "least_direct_gap_eV": 0.98, "density_g_per_cm3": 4.04, "volume_Å3_per_atom": 24.64, "magnetic_order": "ferromagnetic", "kind_of_order_is_decided_in_this_method": false, "net_moment_μB_per_formula_unit": 1.0, "formation_energy_with_spin_orbit_eV_per_atom": -0.951, "band_gap_with_spin_orbit_eV": 0.91, "dimensions_of_bonding": 3, "is_polar": false, "nearest_neighbours_Å": {"P–S": 2.0, "Ce–S": 2.99, "Tl–S": 3.24}, "neighbours": {"Tl": "8 S at 3.24 to 3.67 Å [3 more S at 4.30 to 4.41 Å]", "Ce": "9 S at 2.99 to 3.23 Å", "P1 and P2": "3 S at 2.00 to 2.04 Å and 1 P at 2.23 Å", "S1, S2 and S3": "1 P at 2.00 to 2.02 Å, 1 Ce at 2.99 to 3.19 Å and 2 Tl at 3.24 to 3.41 Å", "S4": "1 P at 2.03 Å, 2 Ce at 2.99 and 3.23 Å and 1 Tl at 3.27 Å", "S5": "1 P at 2.03 Å, 2 Ce at 3.08 and 3.12 Å and 1 Tl at 3.67 Å", "S6": "1 P at 2.04 Å and 2 Ce at 2.99 and 3.08 Å"}, "shortest_distances_of_other_pairs_Å": {"Ce–P": 3.55, "Tl–P": 3.91}, "lowest_mixture_of_other_formulas": [{"formula": "Tl2CeP2S7", "space_group": "P2_1/c", "share_of_atoms": 0.4, "formation_energy_eV_per_atom": -0.909, "structure_is_from": "the Materials Project"}, {"formula": "TlCeP2S7", "space_group": "P2_1/c", "share_of_atoms": 0.367, "formation_energy_eV_per_atom": -0.904, "structure_is_from": "the Materials Project"}, {"formula": "CePS4", "space_group": "I4_1/acd", "share_of_atoms": 0.2, "formation_energy_eV_per_atom": -1.276, "structure_is_from": "the Materials Project"}, {"formula": "P", "share_of_atoms": 0.033}], "energy_above_that_mixture_meV_per_atom": -18}, "structure": {"cell": {"a": 12.151, "b": 7.536, "c": 11.407, "beta": 109.36}, "sites": [["Tl", "4e", 0.1272, 0.0952, 0.373], ["Ce", "4e", 0.352, 0.6071, 0.5975], ["P", "4e", 0.2128, 0.621, 0.2703], ["P", "4e", 0.3302, 0.0988, 0.7563], ["S", "4e", 0.1193, 0.5252, 0.3711], ["S", "4e", 0.1337, 0.7064, 0.0953], ["S", "4e", 0.2279, 0.215, 0.1449], ["S", "4e", 0.3268, 0.6905, 0.865], ["S", "4e", 0.4104, 0.1846, 0.9329], ["S", "4e", 0.4467, 0.5202, 0.1872]], "relaxed_in": "r²SCAN", "before_relaxation": {"source": "a calculated one from the Materials Project", "space_group": "P2_1/c", "cell": {"a": 12.189, "b": 7.547, "c": 11.472, "beta": 109.47}, "sites": [["Tl", "4e", 0.1267, 0.091, 0.3744], ["Ce", "4e", 0.3523, 0.6065, 0.5978], ["P", "4e", 0.2122, 0.6217, 0.2713], ["P", "4e", 0.3279, 0.1004, 0.7551], ["S", "4e", 0.1188, 0.527, 0.3725], ["S", "4e", 0.133, 0.7109, 0.0966], ["S", "4e", 0.2244, 0.2129, 0.1449], ["S", "4e", 0.3282, 0.6924, 0.8663], ["S", "4e", 0.4103, 0.1854, 0.9319], ["S", "4e", 0.445, 0.5176, 0.1861]]}}, "notes_on_the_results": {"notes": ["The lowest orders that were compared lie within 1 meV per magnetic atom of each other, so in this method the crystal would order only below about 10 K, if at all, unless other pairs of spins couple more strongly.", "Through its 8 S, Tl shares a face with 1 Ce, edges with 1 Tl, 2 Ce and 2 P, and corners with 4 Tl, 3 Ce and 4 P. Through its 9 S, Ce shares a face with 1 Tl, edges with 2 Tl, 1 Ce and 3 P, and corners with 3 Tl, 4 Ce and 3 P. Through its 3 S, P1 shares edges with 1 Tl and 2 Ce, and corners with 3 Tl. Through its 3 S, P2 shares edges with 1 Tl and 1 Ce, and corners with 1 Tl and 3 Ce.", "The formation energy is relative to hcp Tl, fcc Ce, black P (measured enthalpies usually start from red P or else from white P, which lies higher) and orthorhombic S₈.", "The relaxed crystal is itself among the listed phases, one from the Materials Project, and the Materials Project or the COD lists a sample in its space group.", "The magnetic order is undecided, since the lowest states are too close to rank with confidence.", "The band gap is direct, at the zone-boundary point k = (0.5, 0, 0). Both edges of the gap belong to the majority spin. The conduction bands are as low at Γ, to within 0.01 eV. Here k is in the reciprocal axes of the conventional cell.", "Beside the open 4f shell of trivalent Ce, the gap in r²SCAN usually opens at the 4f levels, and one of this size was typically a third of HSE06's in our tests."]}, "run_times": {"relaxation_and_ground_state": ["The learned potential PET-MAD, first guess at the structure, which DFT may not use (40 atoms): 16 s on 4 vCPUs (Intel Xeon).", "Our DFT code, r²SCAN single point, 19 runs: from 50 s (40 atoms, 16 k-points, spin-polarised, light settings) to 19 min (80 atoms, 8 k-points, spin-polarised, light settings) on 16 vCPUs (AMD EPYC), summing to 1.7 h.", "Our DFT code, r²SCAN relaxation, 3 runs (40 atoms, spin-polarised): from 8.8 min (50 k-points, 2 steps) to 14 min (24 k-points, 9 steps) on 16 vCPUs (AMD EPYC), summing to 36 min.", "Our DFT code, r²SCAN relaxation (40 atoms, 50 k-points, spin-polarised, 2 steps): 42 min on 32 vCPUs (AMD EPYC).", "Our DFT code, r²SCAN single point, with its SCF unconverged (80 atoms, 8 k-points, spin-polarised, light settings): 5.8 min on 16 vCPUs (AMD EPYC).", "Our DFT code, r²SCAN relaxation, with its SCF unconverged (40 atoms, 50 k-points, spin-polarised): 20 min on 16 vCPUs (AMD EPYC).", "Our DFT code, r²SCAN single point with band energies, 3 runs (40 atoms, spin-polarised): from 2.8 min (18 k-points, bands at 19 k-points) to 5.5 min (50 k-points, bands at 11 k-points) on 16 vCPUs (AMD EPYC), summing to 14 min.", "Our DFT code, r²SCAN+SOC single point with band energies (40 atoms, 18 k-points, bands at 19 k-points): 73 min on 16 vCPUs (AMD EPYC).", "Together these used 90 vCPU-hours."]}}